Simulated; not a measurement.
{"formula": "Ca3Ni4As4", "space_group": "Pmmm", "property": "Bader charges", "method": {"name": "r²SCAN, with Bader's analysis of the density", "program": "our DFT code", "known_error": "In our tests on over 100 crystals, our DFT code's and VASP's mean charges of an element differed by 0.01 e in the median, and by about 0.3 e at most, in perchlorates, where our DFT code's match a calculation with all the electrons."}, "notes": ["Sites are numbered by element in the order of the structure's list, and are given only where an element's atoms differ by 0.05 e or more.", "A Bader charge is not an oxidation state: in a salt it's usually smaller, and in an alloy it also counts how the atoms share the space.", "Our own script averages the atoms' charges, and gives any maximum of the density on a bond between two like atoms of a non-metal or metalloid to those atoms.", "Electrons between the atoms, as in an electride, count as an atom's unless the density has a maximum there."], "caution": "The crystal's structure or ground state is in some doubt; see the notes after the results.", "structure": {"cell": {"a": 4.003, "b": 4.003, "c": 12.101}, "sites": [["Ca", "1a", 0, 0, 0], ["Ca", "2r", 0, 0.5, 0.2983], ["Ni", "1c", 0, 0, 0.5], ["Ni", "1h", 0.5, 0.5, 0.5], ["Ni", "2s", 0.5, 0, 0.1921], ["As", "2s", 0.5, 0, 0.3821], ["As", "2t", 0.5, 0.5, 0.108]], "relaxed_in": "r²SCAN", "starting_structure": "a calculated one from the Open Quantum Materials Database"}, "values": {"mean_charges_e": {"Ca": 1.41, "Ni": -0.2, "As": -0.85}, "charges_of_unlike_sites_e": {"Ni1": -0.03, "Ni2": -0.05, "Ni3": -0.37, "As1": -0.79, "As2": -0.92}, "mean_basin_volumes_Å3": {"Ca": 13.0, "Ni": 15.9, "As": 22.9}}, "ground_state": {"method": "r²SCAN", "program": "our DFT code", "energy_above_hull_meV_per_atom": 34, "magnetic_order": "antiferromagnetic", "kind_of_order_is_decided_in_this_method": false}, "notes_on_the_results": {"notes": ["The remaining notes are on the crystal's structure and ground state.", "Another structure of this formula, one from OQMD in space group Immm, lies 33 meV per atom below the crystal.", "The magnetic order is undecided, since the lowest states are too close to rank with confidence. DFT often gives a metal weak moments that the real one lacks, so this one's may not be real."]}, "run_times": {"this_property": ["Our DFT code, r²SCAN single point with Bader charges (22 atoms, 216 k-points, spin-polarised): 79 s on 16 vCPUs (AMD EPYC)."]}}